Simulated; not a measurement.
{"formula": "Fe6NiGaN2", "space_group": "Fm-3m", "property": "electric field gradients and quadrupole couplings", "method": {"name": "r²SCAN", "program": "dft", "known_error": "In our tests on 74 crystals, none a known magnet or with a U, 83 quadrupole couplings lay typically 10% from the measured ones, but small ones can be far off, and in four salts with nearly degenerate d orbitals Fe's Mössbauer splittings were mostly 1.6 to 3 times too large."}, "notes": ["The gradients are for atoms at rest. Vzz is the tensor's principal value of largest size.", "The gradients are those of the magnetic state, whose order, uneven filling of the orbitals or slight distortion can give a site a gradient or an asymmetry that the structure's symmetry forbids. Where it makes a site's atoms differ, the largest is given.", "The remaining notes are on the crystal's structure and ground state.", "r²SCAN can give a metal moments that are too large, or that the real one lacks, and can choose the wrong order."], "structure": {"cell": {"a": 7.561}, "sites": [["Fe", "24d", 0, 0.25, 0.25], ["Ni", "4a", 0, 0, 0], ["Ga", "4b", 0.5, 0.5, 0.5], ["N", "8c", 0.25, 0.25, 0.25]], "relaxed_in": "r²SCAN", "starting_structure": "a calculated one, made by putting other elements into a structure from the Materials Project or the Crystallography Open Database and relaxing it with the learned potential PET-OMat"}, "values": {"sites": {"Fe": {"Vzz_1e21_V_per_m2": -4.9, "asymmetry": 0.47, "Vzz_axis": "along ⟨100⟩ (towards a neighbouring N)"}, "Ni": {"Vzz_1e21_V_per_m2": 0.0}, "Ga": {"Vzz_1e21_V_per_m2": 0.0}, "N": {"Vzz_1e21_V_per_m2": 0.0}}}, "ground_state": {"method": "r²SCAN", "program": "dft", "energy_above_hull_meV_per_atom": 147, "magnetic_order": "ferromagnetic"}, "notes_on_the_results": {"notes": ["By Löwdin's projections, Fe's d orbitals hold 6.71 electrons, and dxy + dx²−y² − (dxz + dyz)/2 − dz² is +0.24, with z along the axis of Vzz. These counts move charge from anions to cations, so they compare only between sites with like neighbours, and to about 0.03 electron. A positive imbalance makes Vzz more positive, but uneven p orbitals, which aren't counted, often outweigh it."]}, "run_times": {"this_property": ["r²SCAN single point with electric field gradients (10 atoms, 15×15×15 k-mesh, spin-polarised): 27 s on 16 vCPUs (AMD EPYC).", "r²SCAN single point with electric field gradients (10 atoms, 12×12×12 k-mesh, spin-polarised): 66 s on 4 vCPUs (AMD EPYC).", "r²SCAN single point (10 atoms, 9×9×9 k-mesh, spin-polarised): 44 s on 4 vCPUs (AMD EPYC).", "Together these used 15 vCPU-minutes."]}}